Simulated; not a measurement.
{"formula": "Ag2CdSiTeSe3", "space_group": "Cm", "property": "point defect", "of": {"defect": "Se on Te's site"}, "method": {"name": "r²SCAN+rVV10 supercell at one k-point, searched from several starting structures in PBEsol, corrected for its size, and set against HSE06's band edges", "program": "VASP 6.6.1, with our DFT code for the band edges and the permittivity, and pydefect 0.10.1 for the correction"}, "notes": ["Charges from +2 to −2 were calculated, in a supercell of 48 atoms whose images lie 11.1 Å apart. There, at one mean-value k-point, away from Γ, VASP relaxed 15 defect structures with PBEsol, and then, with r²SCAN+rVV10, the best at each charge that the defect held. A relaxation stops, often at its first step in the second functional, once it is predicted to gain under 4 meV more in the first or 8 meV in the second, and that gain is counted. One that runs out of steps may have up to 50 meV left. The size correction (after Kumagai and Oba) uses a static permittivity of 9.7 to 11.2 by axis.", "An electron that might trap itself beside it wasn't sought. Only the nearest neighbours are listed, so longer bonds may be left out.", "The remaining notes are on the crystal's structure and ground state.", "r²SCAN+rVV10 puts Cu's and Ag's filled d levels too high, so such a compound's gap is typically 0.6 to 1.1 eV too narrow, and can close."], "caution": "Some of these results are doubtful; see the notes after them.", "structure": {"cell": {"a": 8.453, "b": 8.272, "c": 7.328, "beta": 124.04}, "sites": [["Ag", "4b", 0, 0.2284, 0], ["Cd", "2a", 0.4725, 0, 0.4823], ["Si", "2a", 0.965, 0, 0.4795], ["Te", "2a", 0.3234, 0, 0.7419], ["Se", "2a", 0.8543, 0, 0.7006], ["Se", "4b", 0.3675, 0.2787, 0.2518]], "relaxed_in": "r²SCAN+rVV10", "starting_structure": "a calculated one from the Open Quantum Materials Database"}, "values": {"host_band_gap_eV": 1.21, "stable_charges": [0], "transition_levels": [], "formation_energy_with_fermi_level_at_valence_band_top_eV": {"0": -0.19}, "formation_energy_with_fermi_level_in_mid_gap_eV": -0.19, "growth_for_these_energies": {"favours_the_defect": "most", "chemical_potentials_from_elements_at_0_K_eV": {"Se": -0.24, "Te": 0.0}, "in_equilibrium_with": ["the phases into which the crystal would decompose, in its place", "solid Ag₂Te from the Materials Project", "solid SiSe₂ (structure by analogy)", "solid Ag₈SiSe₆ from Alexandria"]}, "opposite_growth": {"chemical_potentials_from_elements_at_0_K_eV": {"Se": -0.47, "Te": 0.0}, "in_equilibrium_with": ["the phases into which the crystal would decompose, in its place", "solid SiSe₂ (structure by analogy)", "solid Cd₄SiSe₆ from the Materials Project", "solid CdTe from the Materials Project"], "adds_to_formation_energy_eV": 0.23}}, "ground_state": {"method": "r²SCAN+rVV10", "program": "our DFT code", "energy_above_hull_meV_per_atom": 62, "magnetic_order": "none"}, "notes_on_the_results": {"notes": ["Its formation energy is below zero at every Fermi level, so either the crystal takes up this defect in bulk, or a competing phase that would limit it isn't listed.", "Aligned by the mean electrostatic potential, HSE06's valence-band top lies 0.34 eV below r²SCAN+rVV10's, and its conduction-band bottom 0.22 eV above r²SCAN+rVV10's, whose gap is 0.65 eV with the supercell's settings. These values leave out spin–orbit coupling, which hardly changes the ground state's gap. Unless it is said below, a deep level stays put while those edges move, so its depth changes by that edge's shift.", "The defect is neutral at every Fermi level, with no level in the gap.", "At a charge of 0, it has 1 Si at 2.32 Å, 2 Ag at 2.68 Å and 1 Cd at 2.68 Å, where Te had 1 Si at 2.52 Å, 2 Ag at 2.77 Å and 1 Cd at 2.81 Å.", "These energies put the crystal 62 meV per atom above its competing phases of other formulas, so it is taken as level with them, which narrows the chemical potentials' range or fixes them.", "No growth is in equilibrium with so unstable a crystal. Its own atoms' chemical potentials are on average 0.06 eV higher than those that are used, and one element's may be many times that, which would shift the formation energies, but not the levels."], "on_the_method": {"known_error": "This sort of defect wasn't checked systematically, but donors' levels deeper than 0.1 eV were 0.4 eV from measured ones on average, and anion vacancies' 0.6 eV; formation energies were 0.5 eV off for Schottky and Frenkel pairs, nearly all in halides, and a like calculation of neutral oxygen vacancies was 0.8 eV off."}}, "run_times": {"this_property": ["Our DFT code, r²SCAN single point, 2 runs (8 atoms): 11 s (45 k-points) and 22 s (180 k-points) on 4 vCPUs (AMD EPYC).", "Our DFT code, r²SCAN single point with band energies (8 atoms, 120 k-points, bands at 195 k-points): 22 s on 16 vCPUs (AMD EPYC).", "Our DFT code, r²SCAN single point with band energies, 2 runs (8 atoms, 120 k-points, bands at 15 k-points): 28 to 32 s each on 4 vCPUs (Intel Xeon).", "Our DFT code, HSE06 single point with band energies (8 atoms, 75 k-points, bands at 1 k-point): 80 s on 16 vCPUs (AMD EPYC).", "Our DFT code, r²SCAN single point with band energies (8 atoms, 100 k-points, bands at 4 k-points): 17 s on 4 vCPUs (AMD EPYC).", "Our DFT code, r²SCAN DFPT Γ-point phonons, permittivity and Born charges with their ground state (8 atoms, 180 k-points, further k-points of its own for the field's response): 2.6 min on 16 vCPUs (AMD EPYC).", "pydefect, finite-size charge corrections, 12 runs: 2 to 3 s each on 4 vCPUs, summing to 25 s.", "Its runs, timed or not, include those on the perfect crystal, and any on an element, but not those behind its hull of competing phases."]}}